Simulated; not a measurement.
{"formula": "CaMg2CuAu4", "space_group": "R-3m", "property": "Mössbauer parameters", "of": {"nucleus": "197Au"}, "method": {"name": "r²SCAN", "program": "dft", "known_error": "Those of linear gold(I) were 11 to 38% too small, and those of square-planar gold(III) up to 1.9 mm/s off, most of all where the measured one is near zero."}, "notes": ["Spin–orbit coupling is left out, which can move the gradients at and beside Au. In our tests it moved some heavy elements' by next to nothing, and Bi's in Bi₂Se₃ by over half.", "The line was fitted to shifts from −1.47 to +2.45 mm/s, so one outside that range may be further off."], "values": {"sites": {"Au1": {"isomer_shift_mm_per_s": null, "quadrupole_splitting_mm_per_s": 1.05, "Vzz_1e21_V_per_m2": 9.86, "asymmetry": 0, "Vzz_axis": "along c (towards a neighbouring Mg)"}, "Au2": {"isomer_shift_mm_per_s": null, "quadrupole_splitting_mm_per_s": -0.46, "Vzz_1e21_V_per_m2": -4.33, "asymmetry": 0, "Vzz_axis": "along c (towards a neighbouring Cu)"}}}, "structure": {"cell": {"a": 4.537, "c": 25.484}, "sites": [["Ca", "3a", 0, 0, 0], ["Mg", "6c", 0, 0, 0.2383], ["Cu", "3b", 0, 0, 0.5], ["Au", "6c", 0, 0, 0.1296], ["Au", "6c", 0, 0, 0.3981]], "relaxed_in": "r²SCAN", "starting_structure": "a calculated one from the Alexandria database"}, "ground_state": {"method": "r²SCAN", "program": "dft", "energy_above_hull_meV_per_atom": 89, "magnetic_order": "none"}, "notes_on_the_results": {"notes": ["The parameters are for atoms at rest. Velocities are for the γ ray of 77.3 keV. The splitting has the sign of eQVzz, for the ground level's tabulated quadrupole moment Q of +547 mb (Stone, IAEA, INDC(NDS)-0833, 2021). A site's number counts its element's sites in the structure's order.", "At Au1 the isomer shift comes out as +3.35 mm/s.", "At Au2 the isomer shift comes out as +6.02 mm/s.", "By Löwdin's projections in the DFT code, Au1's d orbitals hold 9.80 electrons, and dxy + dx²−y² − (dxz + dyz)/2 − dz² is 0.00, with z along the axis of Vzz; Au2's d orbitals hold 9.78 electrons, and dxy + dx²−y² − (dxz + dyz)/2 − dz² is −0.01, with z along the axis of Vzz. These counts move charge from anions to cations, so they compare only between sites with like neighbours, and to about 0.03 electron. A positive imbalance makes Vzz more positive, but uneven p orbitals, which aren't counted, often outweigh it.", "The isomer shift is against a source in Pt, from the density at the nucleus by a straight line that is fitted to the measured shifts of 12 sites. It misses those by nearly a fifth of their range, so the shift isn't given as a value."]}, "run_times": {"this_property": ["r²SCAN single point with electric field gradients (8 atoms, 2,916 k-points): 64 s on 4 vCPUs (Intel Xeon).", "r²SCAN single point with electric field gradients on a coarser k-mesh as a check (8 atoms, 1,372 k-points): 79 s on 4 vCPUs (Intel Xeon).", "r²SCAN single point (8 atoms, 722 k-points): 29 s on 4 vCPUs (AMD EPYC).", "Together these used 11 vCPU-minutes."]}}